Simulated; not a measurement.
{"formula": "CuCoPtS4", "space_group": "Imma", "property": "lattice thermal conductivity", "of": {"temperature_K": 600}, "method": {"name": "the phonons' Boltzmann equation with three-phonon, four-phonon and isotope scattering, and wave-like tunnelling between branches, on forces from r²SCAN", "program": "The DFT code, phono3py 4.13 and FourPhonon 1.3, with our own scripts for the force constants", "known_error": "In our test of r²SCAN near 300 K on 44 crystals that are bonded in three dimensions, it lay typically 13% above single crystals' measured values and 50% above polycrystals', and one in ten was off by a factor of 2."}, "notes": ["The crystal is taken as perfectly ordered, and any mixing of its elements on one kind of site, as in a solid solution, would usually lower the conductivity, and greatly if their masses differ widely.", "The conductivity is a mean over directions, for the perfect lattice as it is at 0 K, whether or not that survives to this temperature.", "The force constants were fitted to the forces in 100 randomly displaced supercells, with Born charges found by perturbation theory with r²SCAN.", "The strongest bonds set the cubic forces' share, which says little of a loosely held atom.", "The carriers' medians are weighted by the heat that each mode carries, and that of the free path needn't be the product of the other two. These medians follow whichever modes still carry the heat, so more scattering can raise them.", "Branches are counted from the lowest at each wavevector.", "The phonons' mesh has 630 wavevectors, and a listed mode's share of the heat is that of all its equivalent wavevectors together. The modes nearest Γ also stand for the longer waves that the mesh misses, so their shares, and those of the lowest frequencies, depend on the mesh.", "Tunnelling between branches is in the conductivity, and is left out of the shares of the heat and of the medians.", "An element's sites are numbered in the order in which the structure lists them.", "Wavevectors q are in the reciprocal axes of the conventional cell.", "The values leave out spin–orbit coupling.", "The remaining notes are on the crystal's structure and ground state.", "r²SCAN puts Cu's and Ag's filled d levels too high, so such a compound's gap is typically 0.6 to 1.1 eV too narrow, and can close."], "values": {"conductivity_W_per_m_K": 9.2, "conductivity_by_axis_W_per_m_K": {"a": 9.0, "b": 10, "c": 8.4}, "isotopically_pure_conductivity_W_per_m_K": 9.2, "conductivity_in_100_nm_grains_W_per_m_K": 5.0, "conductivity_by_axis_within_one_100_nm_grain_W_per_m_K": {"a": 5.0, "b": 5.6, "c": 4.4}, "frequency_below_which_heat_is_carried_in_100_nm_grains_cm-1": {"50%": 72, "90%": 171}, "percent_of_heat_by_the_lowest_three_branches_in_100_nm_grains": 78, "lattice_thermal_diffusivity_mm2_per_s": 3.8, "isochoric_heat_capacity_MJ_per_m3_K": 2.44, "heat_carriers": {"median_free_path_nm": 75, "median_speed_km_per_s": 2.9, "median_lifetime_ps": 25, "percent_of_heat_capacity_that_carries_half_the_heat": 0.78}, "frequency_below_which_heat_is_carried_cm-1": {"50%": 54, "90%": 116}, "percent_of_heat_by_frequency_cm-1": {"0 to 20": 5, "20 to 40": 26, "40 to 60": 26, "60 to 80": 18, "80 to 100": 12, "100 to 120": 4, "120 to 140": 1, "140 to 160": 2, "160 to 180": 2, "180 to 200": 1, "over 200": 5}, "percent_of_heat_by_branch": {"1": 33, "2": 34, "3": 21, "4": 2, "5": 1, "6": 0, "7 to 42": 9}, "modes_that_carry_the_most_heat": [{"branch": 1, "at": "q = (1/9, 0, 0)", "equivalent_wavevectors": 2, "frequency_cm-1": 15, "speed_km_per_s": 2.8, "lifetime_ps": 290, "percent_of_heat": 2.1}, {"branch": 2, "at": "q = (1/9, 1/7, 1/5)", "equivalent_wavevectors": 8, "frequency_cm-1": 34, "speed_km_per_s": 3.1, "lifetime_ps": 61, "percent_of_heat": 2.1}, {"branch": 3, "at": "q = (1/9, 1/7, 1/5)", "equivalent_wavevectors": 8, "frequency_cm-1": 60, "speed_km_per_s": 5.0, "lifetime_ps": 21, "percent_of_heat": 1.9}, {"branch": 3, "at": "q = (1/9, 0, 0)", "equivalent_wavevectors": 2, "frequency_cm-1": 30, "speed_km_per_s": 5.3, "lifetime_ps": 72, "percent_of_heat": 1.9}, {"branch": 1, "at": "q = (0, 1/7, 0)", "equivalent_wavevectors": 2, "frequency_cm-1": 20, "speed_km_per_s": 2.9, "lifetime_ps": 170, "percent_of_heat": 1.9}, {"branch": 3, "at": "q = (0, 1/7, 0)", "equivalent_wavevectors": 2, "frequency_cm-1": 38, "speed_km_per_s": 5.5, "lifetime_ps": 48, "percent_of_heat": 1.9}, {"branch": 1, "at": "q = (1/9, 1/7, 1/5)", "equivalent_wavevectors": 8, "frequency_cm-1": 32, "speed_km_per_s": 2.9, "lifetime_ps": 55, "percent_of_heat": 1.8}, {"branch": 3, "at": "q = (0, 0, 1/5)", "equivalent_wavevectors": 2, "frequency_cm-1": 37, "speed_km_per_s": 5.3, "lifetime_ps": 48, "percent_of_heat": 1.7}], "heat_capacity_weighted_anharmonic_linewidth_percent_of_frequency": 1.6, "cubic_forces_at_classical_thermal_displacements_percent_of_harmonic": 20, "four_phonon_percent_of_heat_carrying_phonons_scattering": 11, "tunnelling_percent_of_conductivity": 2}, "structure": {"cell": {"a": 6.775, "b": 6.952, "c": 9.717}, "sites": [["Cu", "4e", 0, 0.25, 0.6305], ["Co", "4c", 0.25, 0.25, 0.25], ["Pt", "4a", 0, 0, 0], ["S", "8h", 0, 0.0297, 0.2445], ["S", "8i", 0.2369, 0.25, 0.0171]], "relaxed_in": "r²SCAN", "starting_structure": "a calculated one from the Alexandria database"}, "ground_state": {"method": "r²SCAN", "program": "dft", "energy_above_hull_meV_per_atom": 0, "magnetic_order": "none"}, "notes_on_the_results": {"notes": ["The conductivity would be 15% higher without four-phonon scattering, and unchanged in the relaxation-time approximation.", "Our own correction for the longest sound waves, which phono3py's mesh samples poorly, gives 13% of the conductivity.", "The grains' walls are taken to scatter every phonon. The conductivity in grains includes 0.23 W/(m K) of tunnelling, which was calculated again with the walls' scattering added to the modes' widths. The values by axis within one grain include tunnelling.", "By the fitted force constants, the lowest optical mode at Γ is 117 cm⁻¹, moving the atoms mostly along c, with 77% of its kinetic energy on Pt and 16% on S (16% on S1); and the lowest mode of the waves that double the cell, at q = (1/2, 0, 1/2), is 68 cm⁻¹, moving the atoms mostly along b, with 62% of its kinetic energy on Pt and 24% on S (16% on S2). A mode can be low because its atoms are heavy, so these shares needn't show which atom is held most loosely.", "A separate calculation of its harmonic spectrum, by frozen waves, found no imaginary mode at its own wavevectors."]}, "run_times": {"this_property": ["Drawing of randomly displaced supercells: 1 s on 4 vCPUs (AMD EPYC).", "r²SCAN single point, 98 runs: from 9 s (56 atoms, 9 k-points) to 28 s (70 atoms, 12 k-points) on 16 vCPUs (AMD EPYC), summing to 26 min.", "r²SCAN single point, 6 runs (42 atoms, 9 k-points): 28 to 33 s each on 4 vCPUs (AMD EPYC), summing to 3.2 min.", "r²SCAN DFPT permittivity and Born charges with their ground state (14 atoms, 5×5×5 k-mesh, further k-points of its own for the field's response): 35 s on 16 vCPUs (AMD EPYC).", "phono3py and FourPhonon, phonon Boltzmann transport with three-phonon scattering and randomly sampled four-phonon processes, after a fit of force constants to given forces (14 atoms, 630 three-phonon q-points): 4.2 min on 16 vCPUs (AMD EPYC).", "Together these used 8.5 vCPU-hours."]}}